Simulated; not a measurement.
{"formula": "La6RuIrAu2", "space_group": "P2_1/c", "property": "orbital make-up of the electronic states", "method": {"name": "r²SCAN, with Löwdin's projections of the states", "program": "our DFT code", "known_error": "In our tests on 61 crystals, our DFT code and VASP agreed within 0.05 eV on a centre and 1 point on a share nine times in ten, but another choice of orbitals often changes a share by 10 to 60% of itself, and typically moves a centre by 0.1 eV, or by 0.3 for an early metal's d and 0.7 for a metal's p."}, "notes": ["Our DFT code projects the states on free atoms' orbitals, made orthogonal by Löwdin's method, and our own script averages over energy, so counts and shares are approximate.", "A shell's centre is the mean energy of the middle 80% of its filled states, over all its element's atoms, and its marks are the means around their 10% and 90% points. Its count includes its share of the bonds, so a formally empty shell has one too.", "Energies are from the Fermi level, and states are counted down to −12 eV, or −17 for La 5d. A shell may have gaps between its marks, so its centre is a mean and needn't be a level. Weight in a distant band can pull a mark far out, and the centre too.", "Densities of states are of both spins, and are converged to about 5%, except beside narrow peaks and in dips. Those at the Fermi level are averaged over about 0.1 eV, so beside a steep edge they take in its tail.", "The rest of the states lies in shells that aren't named, such as most elements' outer s, or in no orbital, as between the atoms. Most metals' empty p shells aren't projected on, so their neighbours' counts and shares take in part of that weight.", "The d shell of La is wide enough to take in part of the neighbours' states, so its weight in the filled states and at the Fermi level can be too high.", "The f shell of La is empty in the free atom, so its count is mixed in from other states, and its weight in the filled states and at the Fermi level depends much on the projection.", "These states are calculated without spin–orbit coupling, which would split Au 5d and Ir 5d."], "values": {"filled_shells": {"La 5d": {"electrons_per_atom": 2.1, "centre_eV": -2.0, "lower_mark_eV": -4.4, "upper_mark_eV": -0.3}, "La 4f": {"electrons_per_atom": 0.2, "centre_eV": -1.95, "lower_mark_eV": -4.1, "upper_mark_eV": -0.3}, "Ru 4d": {"electrons_per_atom": 7.4, "centre_eV": -2.14, "lower_mark_eV": -2.8, "upper_mark_eV": -1.5}, "Ir 5d": {"electrons_per_atom": 8.0, "centre_eV": -2.98, "lower_mark_eV": -3.2, "upper_mark_eV": -2.1}, "Au 5d": {"electrons_per_atom": 9.5, "centre_eV": -4.98, "lower_mark_eV": -5.1, "upper_mark_eV": -4.8}}, "states_at_the_fermi_level_per_eV_per_atom": 0.8, "mean_states_per_eV_per_atom_in_ranges_from_the_fermi_level": {"−1.5 to 0 eV": 0.65, "−0.3 to 0 eV": 0.68, "0 to 0.3 eV": 0.92, "0 to 1.5 eV": 1.3}, "shares_at_the_fermi_level_percent": {"La 5d": 69, "La 4f": 7, "Ru 4d": 3, "Ir 5d": 2, "Au 5d": 1, "the rest": 19}, "states_at_the_fermi_level_per_eV_per_atom_of_its_element": {"La 5d": 0.92, "La 4f": 0.091, "Ru 4d": 0.21, "Ir 5d": 0.14, "Au 5d": 0.044}}, "structure": {"cell": {"a": 7.164, "b": 7.877, "c": 12.965, "beta": 123.33}, "sites": [["La", "4e", 0.1112, 0.0365, 0.248], ["La", "4e", 0.2475, 0.6877, 0.0681], ["La", "4e", 0.3822, 0.1837, 0.0676], ["Ru", "2a", 0, 0, 0], ["Ir", "2d", 0.5, 0, 0.5], ["Au", "4e", 0.2969, 0.1034, 0.7508]], "relaxed_in": "r²SCAN", "starting_structure": "a calculated one from the Alexandria database"}, "ground_state": {"method": "r²SCAN", "program": "our DFT code", "energy_above_hull_meV_per_atom": 29, "magnetic_order": "none"}, "notes_on_the_results": {"notes": ["Within 1.5 eV of the Fermi level the density of states, per eV and atom and averaged over about 0.1 eV, is highest (1.63) at +1.15 eV. Within 1.5 eV of the Fermi level it is lowest (0.48) at −0.75 eV."]}, "run_times": {"this_property": ["Our DFT code, r²SCAN single point with density of states (20 atoms, 100 k-points, 486-point k-mesh for the density of states): 4.0 min on 16 vCPUs (Intel Xeon)."]}}